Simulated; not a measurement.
{"formula": "Ca3BCNCl2", "space_group": "Pnma", "property": "band gap under pressure", "method": {"name": "r²SCAN, from cells of slightly less and more volume with the shape and atoms relaxed, at 0 K", "program": "dft", "known_error": "In our tests of r²SCAN on nine mostly stiff crystals without moments, the gap's dE/d ln V was on average 1.0 eV from the measured one and its dE/dP 7 meV per GPa, though a soft crystal's error per GPa can be many times that."}, "notes": ["The remaining notes are on the crystal's structure and ground state.", "The gap in r²SCAN is typically 20 to 30% too narrow, by our tests."], "values": {"gap_slope_with_pressure_meV_per_GPa": -25.3, "gap_slope_with_log_volume_eV": 1.47, "least_direct_gap_slope_with_log_volume_eV": 1.47, "hydrostatic_bulk_modulus_GPa": 58.1}, "structure": {"cell": {"a": 13.956, "b": 3.831, "c": 11.129}, "sites": [["Ca", "4c", 0.0978, 0.25, 0.1422], ["Ca", "4c", 0.3087, 0.25, 0.2968], ["Ca", "4c", 0.3647, 0.25, 0.9305], ["B", "4c", 0.2577, 0.25, 0.5972], ["C", "4c", 0.2981, 0.25, 0.7167], ["N", "4c", 0.2259, 0.25, 0.4825], ["Cl", "4c", 0.0593, 0.25, 0.8952], ["Cl", "4c", 0.4864, 0.25, 0.1404]], "relaxed_in": "r²SCAN", "starting_structure": "a calculated one from the Materials Project"}, "ground_state": {"method": "r²SCAN", "program": "dft", "energy_above_hull_meV_per_atom": 0, "band_gap_eV": 2.44, "magnetic_order": "none"}, "notes_on_the_results": {"notes": ["With 2% less and more volume (steps of 0.02 in ln V), and the shape and atoms relaxed, the pressure changes by +1.22 and −1.10 GPa, which is a bulk modulus of 58.1 GPa. Each 1% of volume changes a by 0.48%, b by 0.33% and c by 0.19%.", "The r²SCAN gap changes by −30 meV when squeezed and by +29 meV when stretched, so dE/d ln V is 1.47 eV and dE/dP is −25.3 meV per GPa.", "The gap stays direct, so the least direct gap has nearly the same slope."]}, "run_times": {"this_property": ["r²SCAN relaxation in a fixed cell, 6 runs (32 atoms, 72 k-points): from 16 s (1 step) to 1.8 min (5 steps) on 16 vCPUs, summing to 3.9 min.", "r²SCAN single point with band energies, 3 runs (32 atoms, 20 k-points): from 11 s (bands at 24 k-points) to 14 s (bands at 27 k-points) on 16 vCPUs (AMD EPYC), summing to 36 s.", "Together these used 73 vCPU-minutes."]}}